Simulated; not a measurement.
{"formula": "Hf2ON2", "space_group": "C2/m", "property": "refractive index and optical absorption", "method": {"name": "r²SCAN by independent particles, moved to HSE06's gap, without excitons, local fields, phonons or spin–orbit coupling", "program": "dft", "known_error": "In our tests on 54 crystals with direct gaps over 1.2 eV, it missed the refractive index measured below the gap by 3% on average, while Abbe numbers were about a quarter too high, and absorption near the edge was often only half the measured."}, "notes": ["The onsets share the error of HSE06's gap. In our tests on 150 semiconductors to which it gave 1 to 4 eV, HSE06 missed the measured gap by 0.3 eV on average, and was up to about 1 eV too narrow in ionic ones.", "Coordinates of k are in the reciprocal axes of the conventional cell.", "The remaining notes are on the crystal's structure and ground state.", "The gap in r²SCAN is typically 20 to 30% too narrow, by our tests."], "caution": "Some of these results are doubtful; see the notes after them.", "values": {"refractive_index_at_long_wavelengths": 2.5, "electronic_permittivity": 6.26, "refractive_index_at_589_nm": 2.64, "refractive_index_at_589_nm_by_polarisation": {"at 41° from c": 2.39, "at 16° from a": 2.55, "along b": 2.95}, "birefringence_at_long_wavelengths": 0.42, "birefringence_at_589_nm": 0.558, "abbe_number": 13, "onset_of_direct_absorption_at_1_per_μm_eV": 3.21, "onset_above_band_gap_eV": 0.35, "onset_of_direct_absorption_at_10_per_μm_eV": 3.43, "direct_absorption_at_589_nm_per_μm": 0, "efficiency_of_an_ideal_solar_cell_0.5_μm_thick_by_direct_absorption_percent": 2.4}, "structure": {"cell": {"a": 10.433, "b": 4.249, "c": 6.736, "beta": 115.42}, "sites": [["Hf", "4i", 0.0228, 0, 0.28], ["Hf", "4i", 0.3267, 0, 0.9079], ["O", "4i", 0.1384, 0, 0.6175], ["N", "4i", 0.1588, 0, 0.0505], ["N", "4i", 0.4712, 0, 0.7721]], "relaxed_in": "r²SCAN", "starting_structure": "a calculated one from the Alexandria database"}, "ground_state": {"method": "r²SCAN", "program": "dft", "energy_above_hull_meV_per_atom": 78, "magnetic_order": "none"}, "notes_on_the_results": {"notes": ["Every transition is moved up by 0.74 eV, which makes the least direct gap 3.20 eV, as in HSE06. The band gap in HSE06 is 2.86 eV, and without phonons nothing is absorbed between the two.", "The transition across r²SCAN's least direct gap, at a point near k = (0.88, 0.18, 0.02), is weak: its Kane energy 2|p|²/m is 0.30 eV, as a mean over polarisations. The first transition at that point whose mean Kane energy is 1 eV or more lies 0.25 eV higher.", "Some polarisation reaches 1 per μm at 3.20 eV, and at 3.55 eV all of them do, a spread of 0.35 eV. The first polarisation lies along b and the last perpendicular to the ab plane, 90° apart.", "Up to 10 eV, the mean ε₂, smoothed by 0.1 eV, has peaks of 5.6 at 3.8 eV, 6.3 at 5.6 eV and 6.7 at 6.3 eV.", "Sunlight (AM1.5G) offers 2.7 mA/cm² above the band gap of 2.86 eV, of which a film 500 nm thick on a mirror, with no reflection at its front, absorbs 1.0 by direct transitions. With only the radiative loss of a perfect absorber with that gap, a film's efficiency would be 2.4%. With so indirect a gap a real film also absorbs with a phonon's help, as silicon does, and could be far more efficient.", "Spin–orbit coupling, which is left out, narrows the least direct gap by 0.05 eV, and may move the onsets by as much.", "The remaining notes are on the crystal's structure and ground state.", "The crystal lies 78 meV per atom above another structure of this formula, one from the Materials Project in space group P1."]}, "run_times": {"this_property": ["HSE06 single point with band energies (10 atoms, 72 k-points, bands at 5 k-points): 18 s on 16 vCPUs (AMD EPYC).", "r²SCAN single point with independent-particle optics (10 atoms, 135 k-points, 118 bands, k·p interpolation between the k-points): 77 s on 4 vCPUs (AMD EPYC).", "r²SCAN single point with independent-particle optics (10 atoms, 135 k-points, 1 k-point for the optics, 35 empty bands): 21 s on 4 vCPUs (AMD EPYC).", "Together these used 11 vCPU-minutes."]}}